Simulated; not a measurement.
{"formula": "La2Ta3O8S2", "space_group": "Pnnm", "property": "phonon spectrum", "method": {"name": "harmonic phonons by finite displacements in r²SCAN", "program": "The DFT code for the forces and phonopy 4.13 for the interpolation, with our own scripts for the force constants and sums", "known_error": "In our tests of r²SCAN on insulators without moments, the highest optical frequency at Γ, without any longitudinal shift, was typically 1.3% from the measured one (91 crystals) and the entropy at 298 K 1.2% (62), with nine in ten within about 6 and 4%, but one soft polar mode was 30% too low."}, "notes": ["The force constants are from frozen waves at 8 distinct wavevectors, on a superlattice that is at least 15 Å across.", "The LO–TO splitting is from Born charges and ε∞ found by perturbation theory with r²SCAN.", "The sums over the modes are given whether or not the crystal survives to each temperature, and leave out anharmonicity and thermal expansion.", "An instability between the calculated wavevectors could be missed, as could a weak one to a uniform strain.", "The Debye temperature is that of a Debye spectrum with the same mean frequency, and can lie far from the usual one, which rests on the sound waves.", "The dispersion's lines are in the reciprocal axes of the conventional cell, and run from Γ up to the wave that doubles the primitive cell. A point with * is interpolated, which is least sure for the lowest branches, and can make a real mode imaginary. At ζ = 0 the longitudinal modes have their shift for that direction. Only the lowest and the highest modes are listed, and … stands for the rest.", "Wavevectors q are in the reciprocal axes of the conventional cell.", "The values leave out spin–orbit coupling.", "The remaining notes are on the crystal's structure and ground state.", "The gap in r²SCAN is typically 20 to 30% too narrow, by our tests."], "values": {"has_imaginary_modes": false, "highest_frequency_cm-1": 932, "optical_frequencies_at_gamma_cm-1": [57, 60, 71, 72, 72, 79, 81, 82, 84, 85, 87, 87, 87, 88, 89, 90, 92, 95, 98, 101, 102, 102, 103, 104, 111, 112, 112, 114, 116, 117, 118, 125, 132, 135, 137, 138, 143, 144, 147, 151, 155, 156, 163, 166, 166, 174, 174, 175, 176, 176, 180, 180, 181, 182, 187, 190, 191, 194, 194, 194, 196, 202, 203, 205, 205, 205, 208, 209, 211, 213, 218, 219, 226, 231, 233, 241, 241, 242, 249, 250, 251, 251, 254, 258, 263, 278, 278, 280, 282, 287, 288, 291, 293, 294, 296, 297, 297, 298, 300, 303, 310, 314, 320, 322, 323, 324, 329, 331, 332, 335, 336, 340, 342, 342, 345, 346, 350, 351, 351, 351, 356, 361, 365, 375, 377, 377, 377, 386, 386, 392, 399, 401, 402, 403, 407, 409, 432, 435, 441, 441, 453, 461, 463, 465, 475, 475, 477, 506, 507, 614, 617, 620, 620, 621, 623, 635, 635, 637, 652, 662, 662, 683, 705, 706, 707, 708, 712, 712, 736, 789, 800, 835, 844, 918, 919, 931, 932], "frequencies_at_zone_boundary_cm-1": {"q = (0, 1/2, 0)": [36, 36, 41, 41, 64, 64, 72, 72, 79, 79, 82, 82, 86, 86, 87, 87, 88, 88, 91, 91, 94, 94, 102, 102, 107, 107, 107, 107, 110, 110, 111, 111, 123, 123, 126, 126, 128, 128, 138, 138, 151, 151, 161, 161, 162, 162, 167, 167, 170, 170, 175, 175, 180, 180, 183, 183, 186, 186, 195, 195, 196, 196, 199, 199, 202, 202, 204, 204, 206, 206, 211, 211, 217, 217, 230, 230, 230, 230, 234, 234, 247, 247, 253, 253, 254, 254, 262, 262, 275, 275, 280, 280, 288, 288, 294, 294, 294, 294, 298, 298, 301, 301, 302, 302, 322, 322, 326, 326, 326, 326, 330, 330, 336, 336, 337, 337, 343, 343, 347, 347, 351, 351, 362, 362, 371, 371, 375, 375, 377, 377, 388, 388, 390, 390, 402, 402, 408, 408, 432, 432, 440, 440, 460, 460, 462, 462, 472, 472, 476, 476, 514, 514, 615, 615, 620, 620, 622, 622, 635, 635, 642, 642, 662, 662, 705, 705, 705, 705, 710, 710, 719, 719, 826, 826, 829, 829, 919, 919, 932, 932], "q = (1/2, 0, 0)": [43, 43, 47, 47, 65, 65, 65, 65, 85, 85, 87, 87, 90, 90, 92, 92, 96, 96, 97, 97, 100, 100, 102, 102, 109, 109, 109, 109, 112, 112, 114, 114, 117, 117, 118, 118, 126, 126, 131, 131, 135, 135, 153, 153, 153, 153, 163, 163, 172, 172, 177, 177, 179, 179, 184, 184, 185, 185, 190, 190, 196, 196, 197, 197, 200, 200, 203, 203, 213, 213, 218, 218, 228, 228, 229, 229, 230, 230, 243, 243, 246, 246, 254, 254, 255, 255, 274, 274, 278, 278, 282, 282, 287, 287, 289, 289, 290, 290, 298, 298, 303, 303, 307, 307, 319, 319, 328, 328, 329, 329, 330, 330, 337, 337, 338, 338, 342, 342, 350, 350, 351, 351, 360, 360, 370, 370, 374, 374, 384, 384, 387, 387, 395, 395, 402, 402, 407, 407, 429, 429, 436, 436, 440, 440, 460, 460, 475, 475, 522, 522, 567, 567, 581, 581, 621, 621, 629, 629, 638, 638, 660, 660, 664, 664, 702, 702, 705, 705, 710, 710, 736, 736, 795, 795, 840, 840, 919, 919, 932, 932], "q = (1/2, 1/2, 0)": [51, 51, 56, 56, 59, 59, 60, 60, 80, 80, 86, 86, 90, 90, 93, 93, 95, 95, 103, 103, 106, 106, 106, 106, 108, 108, 109, 109, 110, 110, 112, 112, 115, 115, 117, 117, 124, 124, 133, 133, 136, 136, 142, 142, 155, 155, 164, 164, 172, 172, 178, 178, 180, 180, 182, 182, 187, 187, 190, 190, 197, 197, 197, 197, 198, 198, 205, 205, 215, 215, 223, 223, 223, 223, 228, 228, 228, 228, 246, 246, 247, 247, 255, 255, 258, 258, 270, 270, 278, 278, 281, 281, 282, 282, 283, 283, 294, 294, 298, 298, 302, 302, 304, 304, 323, 323, 330, 330, 331, 331, 331, 331, 338, 338, 340, 340, 343, 343, 347, 347, 349, 349, 364, 364, 367, 367, 383, 383, 384, 384, 387, 387, 392, 392, 402, 402, 407, 407, 432, 432, 432, 432, 439, 439, 461, 461, 475, 475, 522, 522, 567, 567, 592, 592, 621, 621, 629, 629, 638, 638, 650, 650, 664, 664, 682, 682, 706, 706, 709, 709, 723, 723, 825, 825, 826, 826, 919, 919, 932, 932], "q = (0, 0, 1/2)": [57, 57, 64, 64, 72, 72, 77, 77, 78, 78, 82, 82, 87, 87, 90, 90, 96, 96, 102, 102, 104, 104, 104, 104, 106, 106, 119, 119, 122, 122, 123, 123, 133, 133, 138, 138, 147, 147, 147, 147, 155, 155, 156, 156, 164, 164, 166, 166, 177, 177, 177, 177, 183, 183, 183, 183, 192, 192, 193, 193, 197, 197, 199, 199, 202, 202, 204, 204, 205, 205, 213, 213, 217, 217, 226, 226, 228, 228, 233, 233, 234, 234, 239, 239, 250, 250, 258, 258, 259, 259, 263, 263, 264, 264, 272, 272, 283, 283, 289, 289, 296, 296, 297, 297, 318, 318, 323, 323, 326, 326, 332, 332, 343, 343, 346, 346, 359, 359, 361, 361, 368, 368, 372, 372, 380, 380, 382, 382, 386, 386, 388, 388, 400, 400, 404, 404, 412, 412, 416, 416, 428, 428, 437, 437, 445, 445, 449, 449, 488, 488, 498, 498, 620, 620, 624, 624, 633, 633, 640, 640, 669, 669, 686, 686, 713, 713, 717, 717, 719, 719, 725, 725, 862, 862, 875, 875, 882, 882, 897, 897], "q = (0, 1/2, 1/2)": [63, 63, 64, 64, 67, 67, 68, 68, 81, 81, 85, 85, 86, 86, 89, 89, 90, 90, 97, 97, 104, 104, 109, 109, 117, 117, 118, 118, 121, 121, 131, 131, 132, 132, 141, 141, 145, 145, 148, 148, 152, 152, 152, 152, 164, 164, 168, 168, 174, 174, 178, 178, 181, 181, 184, 184, 189, 189, 195, 195, 198, 198, 200, 200, 200, 200, 204, 204, 204, 204, 215, 215, 218, 218, 224, 224, 229, 229, 233, 233, 234, 234, 239, 239, 252, 252, 254, 254, 258, 258, 263, 263, 270, 270, 273, 273, 275, 275, 287, 287, 293, 293, 296, 296, 319, 319, 322, 322, 329, 329, 332, 332, 350, 350, 350, 350, 359, 359, 365, 365, 369, 369, 370, 370, 375, 375, 376, 376, 385, 385, 386, 386, 403, 403, 406, 406, 408, 408, 412, 412, 431, 431, 436, 436, 446, 446, 451, 451, 489, 489, 498, 498, 621, 621, 625, 625, 632, 632, 637, 637, 670, 670, 686, 686, 716, 716, 716, 716, 721, 721, 722, 722, 863, 863, 875, 875, 881, 881, 896, 896], "q = (1/2, 0, 1/2)": [66, 66, 73, 73, 77, 77, 79, 79, 79, 79, 84, 84, 86, 86, 92, 92, 98, 98, 101, 101, 108, 108, 110, 110, 112, 112, 116, 116, 116, 116, 120, 120, 127, 127, 128, 128, 142, 142, 148, 148, 150, 150, 159, 159, 164, 164, 171, 171, 171, 171, 172, 172, 179, 179, 179, 179, 190, 190, 193, 193, 193, 193, 198, 198, 201, 201, 201, 201, 209, 209, 218, 218, 219, 219, 228, 228, 229, 229, 232, 232, 239, 239, 243, 243, 247, 247, 253, 253, 262, 262, 264, 264, 275, 275, 278, 278, 280, 280, 282, 282, 295, 295, 297, 297, 316, 316, 322, 322, 327, 327, 328, 328, 351, 351, 352, 352, 354, 354, 358, 358, 366, 366, 371, 371, 375, 375, 378, 378, 393, 393, 398, 398, 401, 401, 404, 404, 410, 410, 416, 416, 434, 434, 434, 434, 438, 438, 441, 441, 543, 543, 552, 552, 586, 586, 596, 596, 641, 641, 643, 643, 666, 666, 678, 678, 715, 715, 716, 716, 722, 722, 723, 723, 864, 864, 876, 876, 881, 881, 895, 895], "q = (1/2, 1/2, 1/2)": [66, 66, 71, 71, 75, 75, 77, 77, 80, 80, 84, 84, 89, 89, 90, 90, 98, 98, 99, 99, 104, 104, 111, 111, 114, 114, 116, 116, 119, 119, 119, 119, 132, 132, 136, 136, 140, 140, 144, 144, 154, 154, 161, 161, 162, 162, 165, 165, 168, 168, 175, 175, 180, 180, 180, 180, 186, 186, 190, 190, 195, 195, 199, 199, 200, 200, 201, 201, 211, 211, 218, 218, 219, 219, 227, 227, 230, 230, 232, 232, 237, 237, 242, 242, 253, 253, 254, 254, 260, 260, 270, 270, 270, 270, 273, 273, 280, 280, 280, 280, 293, 293, 297, 297, 316, 316, 324, 324, 331, 331, 338, 338, 342, 342, 345, 345, 359, 359, 363, 363, 368, 368, 371, 371, 374, 374, 375, 375, 391, 391, 400, 400, 400, 400, 403, 403, 408, 408, 413, 413, 433, 433, 436, 436, 439, 439, 440, 440, 544, 544, 553, 553, 583, 583, 594, 594, 640, 640, 644, 644, 666, 666, 679, 679, 716, 716, 717, 717, 720, 720, 724, 724, 864, 864, 876, 876, 880, 880, 894, 894]}, "dispersion_cm-1": {"(ζ, 0, 0)": {"ζ = 0": [0, 0, 0, 57, 60, 71, 72, 72, 79, 81, 82, 85, 86, 87, 87, 87, 88, 89, 91, "…", 844, 918, 919, 931, 932], "ζ = 1/4*": [22, 26, 49, 58, 63, 66, 66, 69, 72, 82, 83, 86, 87, 87, 90, 90, "…", 843, 919, 919, 931, 932], "ζ = 1/2": [43, 43, 47, 47, 65, 65, 65, 65, 85, 85, 87, 87, 90, 90, 92, 92, 96, 96, 97, 97, 100, 100, 102, 102, 109, 109, 109, 109, 112, 112, 114, 114, "…", 736, 736, 795, 795, 840, 840, 919, 919, 932, 932]}, "(0, ζ, 0)": {"ζ = 0": [0, 0, 0, 57, 60, 71, 72, 72, 79, 82, 82, 84, 85, 87, 87, 87, 88, 89, 90, "…", 844, 918, 919, 931, 932], "ζ = 1/4*": [18, 22, 34, 51, 53, 71, 74, 75, 79, 80, 80, 85, 85, 85, 87, "…", 840, 919, 919, 931, 932], "ζ = 1/2": [36, 36, 41, 41, 64, 64, 72, 72, 79, 79, 82, 82, 86, 86, 87, 87, 88, 88, 91, 91, 94, 94, 102, 102, 107, 107, 107, 107, 110, 110, "…", 719, 719, 826, 826, 829, 829, 919, 919, 932, 932]}, "(0, 0, ζ)": {"ζ = 0": [0, 0, 0, 57, 60, 71, 72, 72, 79, 81, 82, 84, 85, 87, 87, 87, 88, 89, 90, "…", 844, 918, 919, 931, 932], "ζ = 1/4*": [32, 34, 63, 65, 68, 77, 77, 78, 81, 81, 82, 83, 84, 85, 86, "…", 852, 907, 907, 923, 924], "ζ = 1/2": [57, 57, 64, 64, 72, 72, 77, 77, 78, 78, 83, 83, 87, 87, 89, 89, 96, 96, 102, 102, 104, 104, 104, 104, 106, 106, 119, 119, 122, 122, "…", 725, 725, 862, 862, 875, 875, 882, 882, 897, 897]}}, "density_of_states": {"bin_width_cm-1": 50, "percent_of_modes": [1, 10, 12, 12, 11, 10, 9, 9, 6, 2, 1, 1, 4, 2, 4, 0, 2, 1, 2]}, "mean_frequency_cm-1": 319, "mean_frequency_by_element_cm-1": {"La": 128, "Ta": 172, "O": 438, "S": 253}, "debye_temperature_of_the_mean_frequency_K": 612, "widest_gap_cm-1": 38, "branch_groups": [{"branches": 172, "range_cm-1": [0, 751], "kinetic_energy_percent": {"O": 51, "Ta": 21, "S": 14, "La": 14}}, {"branches": 8, "range_cm-1": [789, 932], "kinetic_energy_percent": {"O": 98}}], "zero_point_energy_meV_per_atom": 59.3, "vibrational_free_energy_meV_per_atom": {"50 K": 59, "100 K": 57, "200 K": 46, "298 K": 26, "600 K": -71, "1000 K": -256}, "vibrational_entropy_J_per_K_mol_atoms": {"50 K": 1.7, "100 K": 6.2, "200 K": 15.4, "298 K": 22.7, "600 K": 38.1, "1000 K": 50.3}, "isochoric_heat_capacity_J_per_K_mol_atoms": {"50 K": 3.8, "100 K": 9.6, "200 K": 16.7, "298 K": 20.0, "600 K": 23.4, "1000 K": 24.3}, "isochoric_specific_heat_at_298_K_J_per_g_K": 0.296, "mean_on_site_force_constant_N_per_m": {"La": 163, "Ta": 478, "O": 222, "S": 133}, "rms_displacement_along_one_axis_at_298_K_Å": {"La": 0.072, "Ta": 0.06, "O": 0.081, "S": 0.08}, "rms_displacement_along_one_axis_at_0_K_Å": {"La": 0.033, "Ta": 0.028, "O": 0.056, "S": 0.049}, "rms_displacement_by_axis_at_298_K_Å": {"La": {"a": 0.078, "b": 0.074, "c": 0.063}, "Ta": {"a": 0.056, "b": 0.065, "c": 0.059}, "O": {"a": 0.08, "b": 0.086, "c": 0.077}, "S": {"a": 0.081, "b": 0.079, "c": 0.081}}}, "structure": {"cell": {"a": 9.893, "b": 11.83, "c": 7.657}, "sites": [["La", "4g", 0.2055, 0.3353, 0], ["La", "4g", 0.2713, 0.8449, 0], ["Ta", "4e", 0, 0, 0.287], ["Ta", "8h", 0.1365, 0.5809, 0.2502], ["O", "4g", 0.1332, 0.554, 0], ["O", "4g", 0.3493, 0.0498, 0], ["O", "8h", 0.0558, 0.3976, 0.2559], ["O", "8h", 0.1969, 0.9756, 0.2656], ["O", "8h", 0.2129, 0.7226, 0.25], ["S", "4g", 0.0195, 0.1327, 0], ["S", "4g", 0.4822, 0.6536, 0]], "relaxed_in": "r²SCAN", "starting_structure": "a calculated one from the Materials Project"}, "ground_state": {"method": "r²SCAN", "program": "dft", "energy_above_hull_meV_per_atom": 0, "magnetic_order": "none"}, "notes_on_the_results": {"notes": ["The optical frequencies at Γ are without the shift of the longitudinal modes, which takes none above the highest.", "The zone's boundary is listed only where a wave doubles the cell. The softest mode there has 54% of its kinetic energy on Ta, 29% on La and 11% on O, and moves the atoms mostly along a."]}, "run_times": {"this_property": ["r²SCAN single point, 223 runs: from 29 s (60 atoms, 32 k-points) to 5.1 min (120 atoms, 16 k-points) on 16 vCPUs, summing to 6.4 h.", "r²SCAN DFPT permittivity and Born charges with their ground state (60 atoms, 24 k-points, further k-points of its own for the field's response): 3.2 min on 16 vCPUs (AMD EPYC).", "phonopy, phonon spectrum and thermal properties from given force constants (60 atoms): 34 s on 4 vCPUs (Intel Xeon).", "phonopy, phonon density of states from given force constants (60 atoms): 3 s on 4 vCPUs (Intel Xeon).", "phonopy, phonon dispersion from given force constants (60 atoms): 4 s on 4 vCPUs (Intel Xeon).", "Together these used 103 vCPU-hours."]}}